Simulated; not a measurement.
{"formula": "TaFeP", "space_group": "Pnma", "property": "surface energy and work function", "of": {"face": "(1 0 0)", "terminations": ["Ta, with Ta at 0.25 Å beneath it as cut", "Fe, with P at 0.49 Å beneath it as cut"]}, "method": {"name": "r²SCAN on a slab", "program": "dft", "known_error": "In our r²SCAN tests, work functions were 0.2 eV too low on average and up to 0.7 (37 faces of 16 crystals), and five elements' mean surface energies within 21% of measurement; compounds' are untested."}, "notes": ["The slab has no spin, so any moment that Fe would take up at the face is left out.", "The surface stress is rough: in our test on one face of a metal, it went from 0.8 to 1.9 N/m with the mesh and the thickness.", "The cut breaks 24.5 Ta–Fe (2.71 to 2.84 Å), 20.4 Ta–P (2.56 to 2.58 Å), 8.2 Fe–Fe (2.62 Å), 8.2 Fe–P (2.24 Å) and 8.2 Ta–Ta (3.20 Å) bonds per nm², for the two new faces together.", "The slab's two sides differ, so its energy and stress are their means, and any pair of numbers is in the order of the terminations.", "The slab is bare and stoichiometric. A learned potential (PET-OMat) chose its cut and starting positions, from which r²SCAN relaxed it, with its middle held. A reconstruction may have been missed, and no other thickness was tried.", "The values leave out spin–orbit coupling."], "values": {"mean_surface_energy_J_per_m2": 3.0, "work_function_eV": [4.18, 4.58], "mean_tensile_surface_stress_averaged_over_directions_N_per_m": 2.8, "outer_atoms_move_out_from_slab_middle_A": [{"Ta": -0.18}, {"Fe": -0.3}]}, "structure": {"cell": {"a": 6.08, "b": 3.568, "c": 6.877}, "sites": [["Ta", "4c", 0.0206, 0.25, 0.1769], ["Fe", "4c", 0.141, 0.25, 0.5636], ["P", "4c", 0.278, 0.25, 0.8817]], "relaxed_in": "r²SCAN", "starting_structure": "a calculated one from the Materials Project", "slab": {"atoms": 24, "thickness_A": 12.2, "surface_cell": {"a": 3.57, "b": 6.88, "gamma": 90.0}}}, "ground_state": {"method": "r²SCAN", "program": "dft", "energy_above_hull_meV_per_atom": 0, "magnetic_order": "none"}, "run_times": {"this_property": ["The learned potential PET-OMat, first guess at the structure, which DFT may not use (12 atoms): 10 s on 4 vCPUs (AMD EPYC).", "The learned potential PET-OMat, screening and relaxations of candidate slabs, 3 runs (at most 112 atoms): from 38 s (1 face) to 2.2 min (13 faces) on 16 vCPUs, summing to 3.5 min.", "r²SCAN relaxation in a fixed cell, 3 runs (cell with vacuum): from 21 s (24 atoms, 66 k-points, 5 steps) to 1.7 min (60 atoms, 24 k-points, 6 steps) on 16 vCPUs (AMD EPYC), summing to 3.1 min.", "r²SCAN single point, 6 runs: from 19 s (12 atoms, 1,440 k-points) to 68 s (60 atoms, 48 k-points, cell with vacuum) on 16 vCPUs (AMD EPYC), summing to 3.6 min.", "Together these used 2.8 vCPU-hours.", "These runs were for 3 cuts of its faces together."]}}